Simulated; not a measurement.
{"what": "The passage of one V atom through monolayer 1H-WS₂ with a vacancy of one W and all its six S neighbours.", "series": ["Metals through monolayer 1H-WS₂ with a vacancy of one W and all its six S neighbours (the metal changes)", "V through openings in monolayer 1H-WS₂ (the opening changes)"], "method": "Plane-wave PAW DFT in our DFT code, with a smooth cutoff about 390 eV, Gaussian smearing of 0.01 eV, a dipole correction and a search for lower electronic states at each minimum and top. Structures, and every value that names no other method, are from r²SCAN+rVV10 on Γ alone, at its own lattice constant. The values of HSE06+rVV10, rev-vdW-DF2, RPBE are single points at those structures, and not their own minima or saddles. HSE06's rVV10 has our DFT code's own fitted damping. RPBE has no dispersion. Each value under energies includes the change that r²SCAN+rVV10 gave on a Γ-centred 3×3 k-mesh. The periodic cell is neutral, with one guest, and the sheet free-standing, with no substrate, metal film or field. Energies are static, with no zero-point or thermal terms, and with collinear spin and no spin–orbit coupling.", "search": "The learned potential PET-MAD-S 1.6 proposed the structures: it dropped the atom on up to ten spots of each face (or of one, where they're alike) and put it at 16 random places in the sheet, all within 3.8 Å of the defect's middle, and relaxed 1 way through, of which 1 had its minima relaxed in DFT. The minima and tops given here were then relaxed in r²SCAN+rVV10, with every atom free and the cell fixed, the tops by a climbing elastic band. The atom was also dropped into the widest channel in r²SCAN+rVV10 itself. The path is the lowest over all those hops, which may be joined through copies by symmetry. Hops that looked far lower than the highest weren't climbed. No path was tried on which the atom stays behind in place of one of the sheet's, so a lower route may exist.", "lab_check": "The barriers are unchecked, as we found no measured one for a metal's passage through a known opening. Against related measurements, mostly on supported sheets or bulk crystals, r²SCAN+rVV10 missed two of our marks. Taking a top under the free atom's energy plus 0.3 eV as passable, it gave 4 of 5 reported outcomes (3 of them inferred with DFT's help), but not the only one that was blocked, Au at bilayer silica. For K on graphene it gave a binding 46% (0.46 eV) stronger, and a height just over 7% lower, than those on graphite, against marks of 25% and 7%. It met our marks on 6 bond lengths in graphene's holes (1.2% off on average; 4 are EXAFS fits of N-doped carbon powders) and on adatoms' sites and magnetism (5 of 6 right, but not Co's site).", "known_errors": "The search can miss a lower path or minimum. A second one, with other random starts and twice the effort, moved 5 of 58 random cases' barriers by over 0.1 eV: one down by 0.4 eV (53%), and four up by 8 to 14%. Another learned potential led DFT to a barrier over 0.1 eV lower in 2 of 27 (by 4 to 5%), and to such a deeper minimum in 1 of 28 (by 7% of its binding). Cells about twice as large moved 10 barriers by 0.05 eV on average (1.5% of their mean, but 45% of the smallest), and their binding energies by up to 7%, though the cases that depend most on the k-mesh weren't among them. In 4 cases VASP, on the same structures, differed by up to 0.02 eV in the barrier (at most 8%) and up to 0.13 eV in the binding energy (29% of that one).", "definitions": "A minimum counts if the guest has pulled none of the sheet's atoms from its place and lies within 4.6 Å of the defect's axis, or else only where no other was found. A landing is the lowest such one that an atom dropped from that side relaxed into, which can lie within the sheet, or at which the proposed paths stopped at over 2.1 Å from the middle on that side, if the way from there has the same top. A barrier is the path's top over that landing, so it leaves out the energy to get away again afterwards. The binding energy is the free atom's and the empty sheet's, less that of the deepest minimum that counts, which needn't lie on the path. A height is over the sheet's middle plane, as that lies about the atom. The solid metal is bcc V.", "empty_sheet": {"cell": "W26S48", "unstrained_lattice_constant_A": 3.17, "faces_are_alike": true, "widest_straight_channel_radius_to_the_nuclei_A": 3.11, "cell_moment_muB": {"r²SCAN+rVV10": 4.0, "HSE06+rVV10": 4.0, "rev-vdW-DF2": 2.0, "RPBE": 4.0}, "highest_filled_and_lowest_empty_level_from_the_upper_vacuum_eV": {"r²SCAN+rVV10": [-5.6, -5.21], "HSE06+rVV10": [-5.9, -5.0]}, "about": "This is the lowest form that was found from starts near the plain cut. One whose atoms have hopped to other sites could be lower.", "largest_move_as_the_opening_relaxed_A": 0.34}, "free_atom_moment_muB": {"r²SCAN+rVV10": 5.0, "HSE06+rVV10": 5.0, "rev-vdW-DF2": 5.0, "RPBE": 5.0}, "outcome": "From above the atom relaxes as far as it does from below, so no barrier was found on the way in. What holds it back is the depth of its minimum. In r²SCAN+rVV10 the opening holds the atom 4.8 eV more tightly than the perfect sheet does, so getting away costs more than passing.", "energies": {"barrier_from_above_eV": {"r²SCAN+rVV10": 0.0}, "binding_energy_eV": {"r²SCAN+rVV10": 6.74, "HSE06+rVV10": 6.46, "rev-vdW-DF2": 6.91, "RPBE": 6.42}, "deepest_minimum_over_the_solid_metal_eV": {"r²SCAN+rVV10": -1.82}, "deepest_minimum_over_an_adatom_on_the_perfect_sheet_eV": {"r²SCAN+rVV10": -4.79, "HSE06+rVV10": -4.94, "rev-vdW-DF2": -4.7, "RPBE": -4.87}}, "agreement": {"binding_energy": "The 4 functionals span 0.49 eV (7% of r²SCAN+rVV10's value), and agree on the sign."}, "landing_from_above": {"height_A": -0.0, "nearest_neighbours_A": {"W": [3.0, 3.0, 3.0, 3.0, 3.0, 3.0]}, "guest_hirshfeld_moment_muB": 2.35, "guest_bader_charge_e": 0.94, "largest_move_of_a_sheet_atom_A": 0.18, "cell_moment_muB": {"r²SCAN+rVV10": 1.0, "HSE06+rVV10": 1.0, "rev-vdW-DF2": 1.0, "RPBE": 1.0}, "highest_filled_and_lowest_empty_level_from_the_upper_vacuum_eV": {"r²SCAN+rVV10": [-5.73, -5.46], "HSE06+rVV10": [-5.96, -5.3]}}, "structures": {"about": "Cartesian positions in Å, from r²SCAN+rVV10, of the guest and of 24 of the sheet's atoms about its way.", "cell": [[14.265, 8.236, 0.0], [-14.265, 8.236, 0.0], [0.0, 0.0, 17.0]], "empty": ["W 3.11 -0.20 0.00", "S 4.69 -0.93 1.57", "S 4.69 -0.93 -1.57", "S -2.88 1.66 1.50", "S -2.88 1.66 -1.50", "W -1.35 2.82 0.00", "S -1.54 4.54 1.58", "S -1.54 4.54 -1.58", "W 1.37 2.82 0.00", "S 2.90 1.68 1.51", "S 2.90 1.68 -1.51", "S 1.55 4.55 1.58", "S 1.55 4.55 -1.58", "W -1.76 -2.60 0.00", "S -0.01 -3.35 1.51", "S -0.01 -3.35 -1.51", "W 1.73 -2.59 0.00", "S 3.15 -3.60 1.57", "S 3.15 -3.60 -1.57", "S -3.16 -3.61 1.58", "S -3.16 -3.61 -1.58", "S -4.70 -0.94 1.58", "S -4.70 -0.94 -1.58", "W -3.11 -0.24 0.00"], "landing_from_above": ["V 0.00 0.00 0.00", "W 3.00 -0.11 0.00", "S 4.64 -0.89 1.55", "S 4.64 -0.89 -1.55", "S -2.96 1.71 1.55", "S -2.96 1.71 -1.55", "W -1.40 2.65 0.00", "S -1.55 4.46 1.55", "S -1.55 4.46 -1.55", "W 1.40 2.65 0.00", "S 2.96 1.71 1.55", "S 2.96 1.71 -1.55", "S 1.55 4.46 1.55", "S 1.55 4.46 -1.55", "W -1.59 -2.54 0.00", "S 0.00 -3.42 1.55", "S 0.00 -3.42 -1.55", "W 1.59 -2.54 0.00", "S 3.09 -3.57 1.55", "S 3.09 -3.57 -1.55", "S -3.09 -3.57 1.55", "S -3.09 -3.57 -1.55", "S -4.64 -0.89 1.55", "S -4.64 -0.89 -1.55", "W -3.00 -0.11 0.00"]}, "run_times": ["relaxation with r²SCAN+rVV10 in our DFT code (3 atoms): 5 s on 8 vCPUs (AMD EPYC).", "starting structures, relaxed by the learned potential PET-MAD-S 1.6 (74 atoms): 61 s on 4 vCPUs (AMD EPYC).", "r²SCAN+rVV10 relaxations in our DFT code, with searches for lower electronic states, 26 runs (74 to 75 atoms): 188 to 1,630 s each on 16 vCPUs (AMD EPYC, Intel Xeon).", "a search for resting places and paths, by the learned potential PET-MAD-S 1.6 (75 atoms): 367 s on 8 vCPUs (AMD EPYC).", "single points in our DFT code, with searches for lower electronic states, by r²SCAN+rVV10, rev-vdW-DF2, RPBE, 3 runs (1 to 75 atoms): 229 to 1,162 s each on 16 vCPUs (AMD EPYC, Intel Xeon).", "HSE06+rVV10 single point in our DFT code, started from r²SCAN+rVV10's, with searches for lower electronic states (75 atoms): 26 s on one H100.", "HSE06+rVV10 single point in our DFT code, started from r²SCAN+rVV10's, with searches for lower electronic states, 2 runs (1 to 74 atoms): 19 to 74 s each on one H200.", "r²SCAN+rVV10 relaxation of the solid metal in our DFT code (1 atoms): 21 s on 8 vCPUs (AMD EPYC)."]}